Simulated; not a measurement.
{"formula": "C8H14CuN4O6", "space_group": "P2_1", "property": "relaxed structure and formation energy", "method": {"name": "r²SCAN+rVV10", "program": "dft", "known_error": "On molecular and organic crystals with hydrogen in our tests, none with a Hubbard U, it put 14 formation energies 0.1 eV per atom below their measured enthalpies, and made volumes 5% too small, on average. Its competing phases and elements may have used one too. Put on one zero, their energies agreed within 0.13 meV per atom in nine of ten, but about one magnetic run in fifty ended in another state."}, "notes": ["The hull is built from a list of measured and predicted phases of these elements, in the same method. Most of those were relaxed by a learned potential and then loosely by DFT, which in a few left the potential's cell as it was.", "In our tests the cohesive energies of 22 transition metals missed by 0.4 eV per atom on average, and a compound carries its elements' errors in proportion.", "The formation energy leaves out zero-point energy, which matters with so much hydrogen, and in our tests those of compounds rich in N–H bonds lay 0.06 to 0.19 eV per atom below their measured enthalpies.", "An organic compound can lie far above the hull and still keep, since its bonds change only over high barriers.", "The groups are judged by their atoms' distances, and leave out bonds to metals.", "A label such as C1 counts that element's sites, in the structure's order.", "The formation energy is relative to fcc Cu, graphite, O₂ molecules, N₂ molecules and H₂ molecules.", "Our list of phases has no other structure of this formula, so none was compared.", "r²SCAN binds monovalent Cu in oxides too weakly against divalent Cu and the metal, by about 0.1 eV for each Cu atom in our test against measurement. So it makes Cu₂O unstable against CuO and Cu, though the real one is stable.", "Without a U, the gap in r²SCAN+rVV10 of a compound with moments on an open d shell can be several times too narrow.", "r²SCAN+rVV10 can choose the wrong magnetic order, or give one to a crystal that really has none."], "caution": "Some of these results are doubtful; see the notes after them.", "structure": {"cell": {"a": 4.94, "b": 18.733, "c": 6.021, "beta": 98.44}, "sites": [["Cu", "2a", 0.1844, 0.0039, 0.2435], ["C", "2a", 0.0317, 0.872, 0.0622], ["C", "2a", 0.079, 0.6184, 0.1214], ["C", "2a", 0.0669, 0.1276, 0.4948], ["C", "2a", 0.1532, 0.1351, 0.7492], ["C", "2a", 0.2013, 0.9056, 0.8975], ["C", "2a", 0.3146, 0.1424, 0.3761], ["C", "2a", 0.3368, 0.8516, 0.7636], ["C", "2a", 0.4862, 0.8866, 0.5899], ["O", "2a", 0.0237, 0.4146, 0.7818], ["O", "2a", 0.0559, 0.3104, 0.9597], ["O", "2a", 0.1629, 0.5559, 0.1126], ["O", "2a", 0.3872, 0.0926, 0.2498], ["O", "2a", 0.4379, 0.1997, 0.4035], ["O", "2a", 0.4808, 0.9525, 0.5593], ["N", "2a", 0.0489, 0.5563, 0.5701], ["N", "2a", 0.1851, 0.6725, 0.0188], ["N", "2a", 0.3773, 0.3422, 0.526], ["N", "2a", 0.39, 0.9573, 0.0236], ["H", "2a", 0.0867, 0.6685, 0.5599], ["H", "2a", 0.0905, 0.5297, 0.4307], ["H", "2a", 0.1098, 0.7231, 1.0225], ["H", "2a", 0.0548, 0.9374, 0.7835], ["H", "2a", 0.2359, 0.5628, 0.6661], ["H", "2a", 0.1814, 0.8154, 0.6782], ["H", "2a", 0.2306, 0.1891, 0.7836], ["H", "2a", 0.2487, 0.363, 0.627], ["H", "2a", 0.34, 0.6623, 0.9299], ["H", "2a", 0.3184, 0.0974, 0.8045], ["H", "2a", 0.3763, 0.2888, 0.4933], ["H", "2a", 0.4708, 0.9905, 0.9159], ["H", "2a", 0.4458, 0.4319, 0.8877], ["H", "2a", 0.4819, 0.8183, 0.8731]], "relaxed_in": "r²SCAN+rVV10", "before_relaxation": {"source": "a measured one from the Crystallography Open Database", "space_group": "P2_1", "cell": {"a": 5.036, "b": 18.915, "c": 6.152, "beta": 96.21}, "sites": [["Cu", "2a", 0.2179, 0, 0.2791], ["C", "2a", 0.0471, 0.8723, 0.0757], ["C", "2a", 0.0608, 0.6171, 0.1062], ["C", "2a", 0.0763, 0.1272, 0.5097], ["C", "2a", 0.1648, 0.1345, 0.7569], ["C", "2a", 0.2185, 0.9058, 0.912], ["C", "2a", 0.32, 0.1432, 0.3859], ["C", "2a", 0.3478, 0.8531, 0.7746], ["C", "2a", 0.4925, 0.8873, 0.5992], ["O", "2a", 0.0112, 0.4126, 0.7708], ["O", "2a", 0.0387, 0.3122, 0.9533], ["O", "2a", 0.1285, 0.5543, 0.087], ["O", "2a", 0.4075, 0.093, 0.2733], ["O", "2a", 0.422, 0.2017, 0.4008], ["O", "2a", 0.4726, 0.952, 0.5596], ["N", "2a", 0.0333, 0.5562, 0.5508], ["N", "2a", 0.1722, 0.6701, 0.0108], ["N", "2a", 0.3578, 0.3447, 0.504], ["N", "2a", 0.4093, 0.9558, 0.0347], ["H", "2a", 0.062, 0.6626, 0.5319], ["H", "2a", 0.081, 0.5368, 0.444], ["H", "2a", 0.088, 0.7078, 0.988], ["H", "2a", 0.0982, 0.9344, 0.8117], ["H", "2a", 0.176, 0.5578, 0.658], ["H", "2a", 0.2118, 0.8215, 0.7061], ["H", "2a", 0.2252, 0.1824, 0.7881], ["H", "2a", 0.274, 0.3568, 0.612], ["H", "2a", 0.276, 0.6648, 0.917], ["H", "2a", 0.3139, 0.1029, 0.7971], ["H", "2a", 0.367, 0.2998, 0.496], ["H", "2a", 0.436, 0.9888, 0.935], ["H", "2a", 0.452, 0.4328, 0.891], ["H", "2a", 0.4737, 0.8249, 0.8685]]}}, "values": {"formation_energy_eV_per_atom": -0.54, "energy_above_hull_meV_per_atom": 117, "cohesive_energy_eV_per_atom": 4.62, "band_gap_eV": 1.86, "gap_is_direct": false, "least_direct_gap_eV": 2.3, "density_g_per_cm3": 1.96, "volume_Å3_per_atom": 8.35, "magnetic_order": "ferromagnetic", "kind_of_order_is_decided_in_this_method": false, "net_moment_μB_per_formula_unit": 1.0, "covalent_groups_of_non_metals_per_formula_unit": {"C4H7N2O3": 2}, "dimensions_of_bonding": 1, "is_polar": true, "nearest_neighbours_Å": {"N–H": 1.01, "C–H": 1.09, "C–O": 1.23, "Cu–O": 1.94}, "neighbours": {"Cu": "4 O (2 at 1.94 to 1.96, 1 at 2.42 and 1 at 2.72 Å) and 2 N at 1.98 and 1.99 Å [CuO₄N₂ octahedron, uneven bonds, angles 83 to 97°]", "C1 and C6": "2 O at 1.23 to 1.29 Å (122 to 123° apart) and 1 C at 1.53 Å", "C2 and C8": "1 O at 1.25 Å, 1 N at 1.33 Å (O–C–N 123°) and 1 C at 1.51 Å", "C3 and C5": "1 H at 1.09 to 1.10 Å, 1 N at 1.48 Å and 2 C at 1.51 to 1.54 Å", "C4 and C7": "2 H at 1.09 Å (106 to 108° apart) and 2 C at 1.51 to 1.54 Å (C–C–C 112°)", "O1 and O4": "1 C at 1.29 Å and 1 Cu at 1.94 to 1.96 Å (C–O–Cu 115 to 116°)", "O2 and O5": "1 C at 1.23 Å", "O3": "1 C at 1.25 Å and 1 Cu at 2.72 Å (C–O–Cu 101°)", "O6": "1 C at 1.25 Å and 1 Cu at 2.42 Å (C–O–Cu 120°)", "N1 and N4": "2 H at 1.02 Å (104 to 105° apart), 1 C at 1.48 Å and 1 Cu at 1.98 to 1.99 Å (C–N–Cu 107 to 111°)", "N2 and N3": "2 H at 1.01 to 1.02 Å (120° apart) and 1 C at 1.33 Å", "H1, H4, H6, H7, H10 and H14": "1 C at 1.09 to 1.10 Å", "H2, H12 and H13": "1 N at 1.02 Å, facing 1 O at 2.06 to 2.21 Å (N–H···O 137 to 154°)", "H3, H5, H8 and H11": "1 N at 1.02 Å, facing 1 O at 1.79 to 1.94 Å (N–H···O 159 to 174°)", "H9": "1 N at 1.01 Å, facing 1 O at 2.26 Å (N–H···O 155°)"}, "shortest_distances_of_other_pairs_Å": {"Cu–C": 2.76}, "lowest_mixture_of_other_formulas": [{"formula": "NH4CH2O2N", "space_group": "Ibam", "share_of_atoms": 0.5, "formation_energy_eV_per_atom": -0.731, "structure_is_from": "the Materials Project"}, {"formula": "NH4HCO3", "space_group": "Pccn", "share_of_atoms": 0.303, "formation_energy_eV_per_atom": -0.965, "structure_is_from": "the Materials Project"}, {"formula": "C", "share_of_atoms": 0.167}, {"formula": "Cu", "share_of_atoms": 0.03}], "energy_above_that_mixture_meV_per_atom": 117}, "measured": ["Measured at an unlisted temperature: a = 5.036 Å, b = 18.915 Å, c = 6.152 Å and β = 96.21° (Vencato et al., Acta Crystallographica E, 2004; COD 2204263). The relaxed volume is 5.4% smaller. In the measured cell, the relaxed fractional coordinates put every atom but H within 0.28 Å of its measured place, and every H within 0.37 Å. A measured place of H is often rough, above all where it was found with X-rays, which hardly see H and put it too near the atom that it is bonded to."], "notes_on_the_results": {"notes": ["DFT reaches this structure both by itself and after a learned potential has taken the relaxation's first steps. No distortion of lower symmetry was looked for, except any that an order of spins or orbitals brings, so the crystal may be unstable against one.", "The lowest orders that were compared lie within 1 meV per magnetic atom of each other, so in this method the crystal would order only below about 10 K, if at all, unless other pairs of spins couple more strongly.", "Its volume ends 5% smaller than in the measured structure from which it began. The calculation leaves out thermal and zero-point expansion.", "The strongest bonds, judged by their lengths, form chains, and the shortest contact between those is O–H at 1.79 Å. Between atoms other than H it is O–N at 2.80 Å.", "The magnetic order is undecided, since the lowest states are too close to rank with confidence.", "The band gap runs from the top of the valence bands at Γ in the majority spin to the bottom of the conduction bands at the zone-boundary point k = (0.5, 0, −0.5) in the other. The least direct gap within one spin lies at the zone-boundary point k = (0.5, 0, 0). Here k is in the reciprocal axes of the conventional cell."]}, "run_times": {"relaxation_and_ground_state": ["The learned potential PET-MAD, first guess at the structure, which DFT may not use (66 atoms): 23 s on 4 vCPUs (Intel Xeon).", "r²SCAN+rVV10 single point, 21 runs: from 9 s (66 atoms, 12 k-points, light settings) to 35 s (132 atoms, 12 k-points, spin-polarised, light settings) on 16 vCPUs, summing to 8.7 min.", "r²SCAN+rVV10 relaxation, 4 runs (66 atoms, spin-polarised): from 62 s (12 k-points, 10 steps) to 2.0 min (16 k-points, 14 steps) on 16 vCPUs (AMD EPYC), summing to 6.4 min.", "r²SCAN+rVV10 single point with band energies, 2 runs (66 atoms, 84 k-points, spin-polarised): 2.2 min (bands at 63 k-points) and 2.3 min (bands at 42 k-points) on 16 vCPUs (AMD EPYC).", "Together these used 5.2 vCPU-hours."]}}